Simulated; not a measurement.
{"formula": "Ag6AuSb", "space_group": "P4/mmm", "property": "electric field gradients and quadrupole couplings", "method": {"name": "r²SCAN", "program": "dft", "known_error": "These runs use's own PAW data, which differ from the ground state's."}, "notes": ["The gradients are for atoms at rest. Vzz is the tensor's principal value of largest size. A coupling is the size of eQVzz/h, for the isotope's tabulated quadrupole moment Q (Stone, IAEA, INDC(NDS)-0833, 2021). A site's number counts its element's sites in the structure's order.", "Spin–orbit coupling is left out, which can move the gradients at and beside Au and Sb. In our tests it moved some heavy elements' by next to nothing, and Bi's in Bi₂Se₃ by over half."], "caution": "Some of these results are doubtful; see the notes after them.", "structure": {"cell": {"a": 5.863, "c": 4.263}, "sites": [["Ag", "2e", 0, 0.5, 0.5], ["Ag", "4j", 0.2433, 0.2433, 0], ["Au", "1b", 0, 0, 0.5], ["Sb", "1d", 0.5, 0.5, 0.5]], "relaxed_in": "r²SCAN", "starting_structure": "a calculated one from the Alexandria database"}, "values": {"sites": {"Ag1": {"Vzz_1e21_V_per_m2": 1.82, "asymmetry": 0.42}, "Ag2": {"Vzz_1e21_V_per_m2": -0.34, "asymmetry": 0.79}, "Au": {"Vzz_1e21_V_per_m2": -6.61, "asymmetry": 0.0, "Vzz_axis": "along c", "isotope": "197Au", "quadrupole_coupling_size_MHz": 87.5, "highest_NQR_line_MHz": 43.7}, "Sb": {"Vzz_1e21_V_per_m2": -5.72, "asymmetry": 0.0, "isotope": "121Sb", "quadrupole_coupling_size_MHz": 75.2, "highest_NQR_line_MHz": 22.5}}}, "ground_state": {"method": "r²SCAN", "program": "dft", "energy_above_hull_meV_per_atom": 45, "magnetic_order": "none"}, "notes_on_the_results": {"notes": ["By Löwdin's projections in the DFT code, Au's d orbitals hold 9.81 electrons, and dxy + dx²−y² − (dxz + dyz)/2 − dz² is +0.01, with z along the axis of Vzz. These counts move charge from anions to cations, so they compare only between sites with like neighbours, and to about 0.03 electron. A positive imbalance makes Vzz more positive, but uneven p orbitals, which aren't counted, often outweigh it.", "The gradient at Au is less sure than the known error says. Those of linear gold(I) were 11 to 38% too small, and those of square-planar gold(III) up to 1.9 mm/s off, most of all where the measured one is near zero.", "At Ag1, Ag2 and Sb, a coarser mesh of k-points may change the gradient by up to a quarter, or by 0.04 × 10²¹ V/m² where it is small."]}, "run_times": {"this_property": ["r²SCAN single point with electric field gradients (8 atoms, 2,548 k-points): 41 s on 4 vCPUs (Intel Xeon).", "r²SCAN single point with electric field gradients on a coarser k-mesh as a check (8 atoms, 1,296 k-points): 48 s on 4 vCPUs (Intel Xeon).", "r²SCAN single point (8 atoms, 588 k-points): 24 s on 4 vCPUs (AMD EPYC).", "Together these used 7.5 vCPU-minutes."]}}